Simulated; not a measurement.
{"formula": "CaAu2In", "space_group": "P6_3/mmc", "property": "Bader charges", "method": {"name": "r²SCAN, with Bader's analysis of the density", "program": "our DFT code", "known_error": "In our tests on over 100 crystals, our DFT code's and VASP's mean charges of an element differed by 0.01 e in the median, and by about 0.3 e at most, in perchlorates, where our DFT code's match a calculation with all the electrons."}, "notes": ["A Bader charge is not an oxidation state: in a salt it's usually smaller, and in an alloy it also counts how the atoms share the space.", "Our own script averages the atoms' charges, and gives any maximum of the density on a bond between two like atoms of a non-metal or metalloid to those atoms.", "Electrons between the atoms, as in an electride, count as an atom's unless the density has a maximum there.", "The values leave out spin–orbit coupling."], "caution": "The crystal's structure or ground state is in some doubt; see the notes after the results.", "values": {"mean_charges_e": {"Ca": 1.44, "Au": -0.95, "In": 0.46}, "mean_basin_volumes_Å3": {"Ca": 13.4, "Au": 26.7, "In": 22.1}}, "structure": {"cell": {"a": 4.73, "c": 9.171}, "sites": [["Ca", "2c", "1/3", "2/3", 0.25], ["Au", "4f", "1/3", "2/3", 0.5905], ["In", "2a", 0, 0, 0]], "relaxed_in": "r²SCAN", "starting_structure": "a calculated one from the Open Quantum Materials Database"}, "ground_state": {"method": "r²SCAN", "program": "our DFT code", "energy_above_hull_meV_per_atom": 1, "magnetic_order": "none"}, "notes_on_the_results": {"notes": ["The remaining notes are on the crystal's structure and ground state.", "Learned potentials relaxed some other structures of this formula and put them higher, and DFT didn't calculate them, so one may still be lower."]}, "run_times": {"this_property": ["Our DFT code, r²SCAN single point with Bader charges (8 atoms, 726 k-points): 21 s on 4 vCPUs (AMD EPYC)."]}}